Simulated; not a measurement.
{"material": "amorphous Hf₀.₆Sc₀.₄O₁.₈ on GaN", "family": "amorphous insulators on GaN and silicon carbide", "design": {"channel": "GaN", "host": "Hf", "guest": "Sc", "share": 0.4, "nitrogen": 0}, "what": "one periodic stack of amorphous Hf₀.₆Sc₀.₄O₁.₈ and GaN(0001), with two interfaces", "formula": "Ga120Hf24Sc16H18N120O81", "method": "Quenched from the melt with the learned potential PET-MAD, and partly relaxed in r²SCAN with the channel's inner planes held. The barriers use this stack's line-up, HSE06 edges for the channel, and dielectric-dependent PBE0 edges for the vibrating glass. The channel is two mirrored halves, whose backs are capped with hydrogen and face each other across a gap.", "check_against_measurements": {"summary": "Barriers for holes were compared with 18 photoemission values from three groups, mostly of simple oxides on GaN. A change of insulator within one group's values was 0.63 eV off, against 1.03 eV for predicting no change, but among the metal oxides alone it was hardly better than predicting no change. Barriers for electrons failed the same check (1.6 eV off, no better than no change), and oxynitrides, the interface's own dipole and the other properties are unchecked.", "properties": {"barrier for holes": {"bar": "missed, with an error in a change of 0.63 eV, where 0.5 was allowed and predicting no change gives 1.03", "least_change_taken_as_resolved": "0.65 eV"}}, "failed": {"barrier for electrons": "an error in a change of 1.63 eV, against a bar of 0.50 and 1.60 for predicting no change"}}, "caveats": ["The hybrid's gaps of these glasses can miss those of real films by about 2 eV either way. Silica's is 9.9 eV against a measured 8.9 (Afanas'ev and Stesmans, 2000), and MgO's barriers on GaN are 2.3 eV for holes and 0.1 for electrons, against a measured 1.2 and 2.8 (Supardan and colleagues, 2019)."], "caution": "Some of these results are doubtful; see the notes after them.", "against_photoemission": "This very pair wasn't compared. In the check's HfO₂ on GaN, the barrier for holes is 0.31 eV above the median of 2 series of measurements (whose values span 1.3 eV). This design may miss by another amount.", "quench_ps": 13.8, "barriers_ev": {"electrons": 1.871, "holes": 1.049}, "r2scan_gap_at_one_k_point_ev": 2.426, "largest_force_left_ev_angstrom": 0.265, "structure_from_learned_potential": {"lattice_angstrom": [[9.567, 5.524, 0.0], [-9.567, 5.524, 0.0], [0.0, 0.0, 45.293]], "sites_fractional": [["Ga", 0.0002, 0.494, 0.6177], ["Ga", 0.1673, 0.8293, 0.6188], ["Ga", 0.0044, 0.0036, 0.6197], ["Ga", 0.1681, 0.3347, 0.6201], ["Ga", 0.3358, 0.669, 0.6197], ["Ga", 0.3367, 0.1678, 0.6178], ["Ga", 0.5012, 0.5012, 0.6197], ["Ga", 0.6699, 0.8308, 0.6205], ["Ga", 0.5008, 0.9985, 0.6194], ["Ga", 0.6709, 0.331, 0.6195], ["Ga", 0.8321, 0.6641, 0.6189], ["Ga", 0.8338, 0.1613, 0.6173], ["N", 0.1674, 0.6628, 0.6046], ["N", 0.333, 0.9982, 0.6052], ["N", 0.1705, 0.1694, 0.6052], ["N", 0.3344, 0.501, 0.6058], ["N", 0.5045, 0.834, 0.606], ["N", 0.5048, 0.3356, 0.6059], ["N", 0.6676, 0.665, 0.605], ["N", 0.8351, 0.9949, 0.6047], ["N", 0.6662, 0.163, 0.6046], ["N", 0.834, 0.4988, 0.6049], ["N", 0.0008, 0.8333, 0.6064], ["N", 0.0019, 0.3292, 0.6046], ["Ga", 0.1671, 0.6661, 0.5618], ["Ga", 0.3334, 0.9996, 0.562], ["Ga", 0.1668, 0.1672, 0.5621], ["Ga", 0.3333, 0.5001, 0.5624], ["Ga", 0.501, 0.8335, 0.5625], ["Ga", 0.5012, 0.3343, 0.5623], ["Ga", 0.6667, 0.6667, 0.5621], ["Ga", 0.8333, 0.9987, 0.562], ["Ga", 0.6663, 0.1661, 0.5618], ["Ga", 0.8331, 0.4998, 0.5619], ["Ga", 0.0, 0.8335, 0.5625], ["Ga", 0.0007, 0.3328, 0.5617], ["N", 0.0, 0.5, 0.548], ["N", 0.1667, 0.8333, 0.548], ["N", 0.0, 0.0, 0.548], ["N", 0.1667, 0.3333, 0.548], ["N", 0.3333, 0.6667, 0.548], ["N", 0.3333, 0.1667, 0.548], ["N", 0.5, 0.5, 0.548], ["N", 0.6667, 0.8333, 0.548], ["N", 0.5, 0.0, 0.548], ["N", 0.6667, 0.3333, 0.548], ["N", 0.8333, 0.6667, 0.548], ["N", 0.8333, 0.1667, 0.548], ["Ga", 0.0, 0.5, 0.5048], ["Ga", 0.1667, 0.8333, 0.5048], ["Ga", 0.0, 0.0, 0.5048], ["Ga", 0.1667, 0.3333, 0.5048], ["Ga", 0.3333, 0.6667, 0.5048], ["Ga", 0.3333, 0.1667, 0.5048], ["Ga", 0.5, 0.5, 0.5048], ["Ga", 0.6667, 0.8333, 0.5048], ["Ga", 0.5, 0.0, 0.5048], ["Ga", 0.6667, 0.3333, 0.5048], ["Ga", 0.8333, 0.6667, 0.5048], ["Ga", 0.8333, 0.1667, 0.5048], ["N", 0.1667, 0.6667, 0.4906], ["N", 0.3333, 1.0, 0.4906], ["N", 0.1667, 0.1667, 0.4906], ["N", 0.3333, 0.5, 0.4906], ["N", 0.5, 0.8333, 0.4906], ["N", 0.5, 0.3333, 0.4906], ["N", 0.6667, 0.6667, 0.4906], ["N", 0.8333, 1.0, 0.4906], ["N", 0.6667, 0.1667, 0.4906], ["N", 0.8333, 0.5, 0.4906], ["N", 0.0, 0.8333, 0.4906], ["N", 1.0, 0.3333, 0.4906], ["Ga", 0.1667, 0.6667, 0.4474], ["Ga", 0.3333, 1.0, 0.4474], ["Ga", 0.1667, 0.1667, 0.4474], ["Ga", 0.3333, 0.5, 0.4474], ["Ga", 0.5, 0.8333, 0.4474], ["Ga", 0.5, 0.3333, 0.4474], ["Ga", 0.6667, 0.6667, 0.4474], ["Ga", 0.8333, 1.0, 0.4474], ["Ga", 0.6667, 0.1667, 0.4474], ["Ga", 0.8333, 0.5, 0.4474], ["Ga", 0.0, 0.8333, 0.4474], ["Ga", 1.0, 0.3333, 0.4474], ["N", 0.0, 0.5, 0.4333], ["N", 0.1667, 0.8333, 0.4333], ["N", 0.0, 0.0, 0.4333], ["N", 0.1667, 0.3333, 0.4333], ["N", 0.3333, 0.6667, 0.4333], ["N", 0.3333, 0.1667, 0.4333], ["N", 0.5, 0.5, 0.4333], ["N", 0.6667, 0.8333, 0.4333], ["N", 0.5, 0.0, 0.4333], ["N", 0.6667, 0.3333, 0.4333], ["N", 0.8333, 0.6667, 0.4333], ["N", 0.8333, 0.1667, 0.4333], ["Ga", 0.0, 0.5, 0.3901], ["Ga", 0.1667, 0.8333, 0.3901], ["Ga", 0.0, 0.0, 0.3901], ["Ga", 0.1667, 0.3333, 0.3901], ["Ga", 0.3333, 0.6667, 0.3901], ["Ga", 0.3333, 0.1667, 0.3901], ["Ga", 0.5, 0.5, 0.3901], ["Ga", 0.6667, 0.8333, 0.3901], ["Ga", 0.5, 0.0, 0.3901], ["Ga", 0.6667, 0.3333, 0.3901], ["Ga", 0.8333, 0.6667, 0.3901], ["Ga", 0.8333, 0.1667, 0.3901], ["N", 0.1667, 0.6667, 0.376], ["N", 0.3333, 1.0, 0.376], ["N", 0.1667, 0.1667, 0.376], ["N", 0.3333, 0.5, 0.376], ["N", 0.5, 0.8333, 0.376], ["N", 0.5, 0.3333, 0.376], ["N", 0.6667, 0.6667, 0.376], ["N", 0.8333, 1.0, 0.376], ["N", 0.6667, 0.1667, 0.376], ["N", 0.8333, 0.5, 0.376], ["N", 0.0, 0.8333, 0.376], ["N", 1.0, 0.3333, 0.376], ["H", 0.3333, 1.0, 0.3534], ["H", 0.1667, 0.1667, 0.3534], ["H", 0.3333, 0.5, 0.3534], ["H", 0.5, 0.8333, 0.3534], ["H", 0.6667, 0.6667, 0.3534], ["H", 0.6667, 0.1667, 0.3534], ["H", 0.8333, 0.5, 0.3534], ["H", 0.0, 0.8333, 0.3534], ["H", 1.0, 0.3333, 0.3534], ["Ga", 0.0031, 0.4949, 0.0004], ["Ga", 0.1651, 0.8288, 0.9991], ["Ga", 0.9956, 0.9966, 0.9986], ["Ga", 0.1644, 0.327, 0.001], ["Ga", 0.3324, 0.6655, 0.0021], ["Ga", 0.3272, 0.1608, 0.9995], ["Ga", 0.5025, 0.4987, 0.0014], ["Ga", 0.6688, 0.8387, 0.0014], ["Ga", 0.4938, 0.9961, 0.0015], ["Ga", 0.6623, 0.3318, 0.9994], ["Ga", 0.834, 0.6652, 0.9989], ["Ga", 0.8325, 0.1652, 0.9997], ["N", 0.1653, 0.6637, 0.0149], ["N", 0.3276, 0.9945, 0.0148], ["N", 0.1617, 0.1606, 0.0143], ["N", 0.3326, 0.4966, 0.014], ["N", 0.4983, 0.832, 0.0153], ["N", 0.4958, 0.3296, 0.0146], ["N", 0.6706, 0.6695, 0.0142], ["N", 0.8345, 0.0016, 0.015], ["N", 0.6642, 0.1654, 0.0132], ["N", 0.8336, 0.4974, 0.0128], ["N", 0.9992, 0.8313, 0.0128], ["N", 0.9986, 0.3292, 0.0148], ["Ga", 0.1664, 0.6667, 0.0576], ["Ga", 0.3322, 0.9992, 0.0574], ["Ga", 0.166, 0.1654, 0.0571], ["Ga", 0.3332, 0.4993, 0.0574], ["Ga", 0.5, 0.8334, 0.058], ["Ga", 0.4993, 0.3323, 0.0574], ["Ga", 0.668, 0.6675, 0.0573], ["Ga", 0.8342, 0.0007, 0.0575], ["Ga", 0.6668, 0.1668, 0.0569], ["Ga", 0.8334, 0.4998, 0.0567], ["Ga", 0.0001, 0.8335, 0.0566], ["Ga", 0.9997, 0.3327, 0.0575], ["N", 0.0, 0.5, 0.0715], ["N", 0.1667, 0.8333, 0.0715], ["N", 0.0, 0.0, 0.0715], ["N", 0.1667, 0.3333, 0.0715], ["N", 0.3333, 0.6667, 0.0715], ["N", 0.3333, 0.1667, 0.0715], ["N", 0.5, 0.5, 0.0715], ["N", 0.6667, 0.8333, 0.0715], ["N", 0.5, 0.0, 0.0715], ["N", 0.6667, 0.3333, 0.0715], ["N", 0.8333, 0.6667, 0.0715], ["N", 0.8333, 0.1667, 0.0715], ["Ga", 0.0, 0.5, 0.1147], ["Ga", 0.1667, 0.8333, 0.1147], ["Ga", 0.0, 0.0, 0.1147], ["Ga", 0.1667, 0.3333, 0.1147], ["Ga", 0.3333, 0.6667, 0.1147], ["Ga", 0.3333, 0.1667, 0.1147], ["Ga", 0.5, 0.5, 0.1147], ["Ga", 0.6667, 0.8333, 0.1147], ["Ga", 0.5, 0.0, 0.1147], ["Ga", 0.6667, 0.3333, 0.1147], ["Ga", 0.8333, 0.6667, 0.1147], ["Ga", 0.8333, 0.1667, 0.1147], ["N", 0.1667, 0.6667, 0.1288], ["N", 0.3333, 1.0, 0.1288], ["N", 0.1667, 0.1667, 0.1288], ["N", 0.3333, 0.5, 0.1288], ["N", 0.5, 0.8333, 0.1288], ["N", 0.5, 0.3333, 0.1288], ["N", 0.6667, 0.6667, 0.1288], ["N", 0.8333, 1.0, 0.1288], ["N", 0.6667, 0.1667, 0.1288], ["N", 0.8333, 0.5, 0.1288], ["N", 0.0, 0.8333, 0.1288], ["N", 1.0, 0.3333, 0.1288], ["Ga", 0.1667, 0.6667, 0.172], ["Ga", 0.3333, 1.0, 0.172], ["Ga", 0.1667, 0.1667, 0.172], ["Ga", 0.3333, 0.5, 0.172], ["Ga", 0.5, 0.8333, 0.172], ["Ga", 0.5, 0.3333, 0.172], ["Ga", 0.6667, 0.6667, 0.172], ["Ga", 0.8333, 1.0, 0.172], ["Ga", 0.6667, 0.1667, 0.172], ["Ga", 0.8333, 0.5, 0.172], ["Ga", 0.0, 0.8333, 0.172], ["Ga", 1.0, 0.3333, 0.172], ["N", 0.0, 0.5, 0.1862], ["N", 0.1667, 0.8333, 0.1862], ["N", 0.0, 0.0, 0.1862], ["N", 0.1667, 0.3333, 0.1862], ["N", 0.3333, 0.6667, 0.1862], ["N", 0.3333, 0.1667, 0.1862], ["N", 0.5, 0.5, 0.1862], ["N", 0.6667, 0.8333, 0.1862], ["N", 0.5, 0.0, 0.1862], ["N", 0.6667, 0.3333, 0.1862], ["N", 0.8333, 0.6667, 0.1862], ["N", 0.8333, 0.1667, 0.1862], ["Ga", 0.0, 0.5, 0.2294], ["Ga", 0.1667, 0.8333, 0.2294], ["Ga", 0.0, 0.0, 0.2294], ["Ga", 0.1667, 0.3333, 0.2294], ["Ga", 0.3333, 0.6667, 0.2294], ["Ga", 0.3333, 0.1667, 0.2294], ["Ga", 0.5, 0.5, 0.2294], ["Ga", 0.6667, 0.8333, 0.2294], ["Ga", 0.5, 0.0, 0.2294], ["Ga", 0.6667, 0.3333, 0.2294], ["Ga", 0.8333, 0.6667, 0.2294], ["Ga", 0.8333, 0.1667, 0.2294], ["N", 0.1667, 0.6667, 0.2435], ["N", 0.3333, 1.0, 0.2435], ["N", 0.1667, 0.1667, 0.2435], ["N", 0.3333, 0.5, 0.2435], ["N", 0.5, 0.8333, 0.2435], ["N", 0.5, 0.3333, 0.2435], ["N", 0.6667, 0.6667, 0.2435], ["N", 0.8333, 1.0, 0.2435], ["N", 0.6667, 0.1667, 0.2435], ["N", 0.8333, 0.5, 0.2435], ["N", 0.0, 0.8333, 0.2435], ["N", 1.0, 0.3333, 0.2435], ["H", 0.3333, 1.0, 0.266], ["H", 0.1667, 0.1667, 0.266], ["H", 0.3333, 0.5, 0.266], ["H", 0.5, 0.8333, 0.266], ["H", 0.6667, 0.6667, 0.266], ["H", 0.6667, 0.1667, 0.266], ["H", 0.8333, 0.5, 0.266], ["H", 0.0, 0.8333, 0.266], ["H", 1.0, 0.3333, 0.266], ["Sc", 0.3578, 0.5464, 0.8136], ["Hf", 0.4707, 0.4387, 0.7459], ["Hf", 0.7777, 0.0837, 0.8624], ["O", 0.9664, 0.9872, 0.9581], ["O", 0.283, 0.918, 0.899], ["Hf", 0.3277, 0.8311, 0.6873], ["Sc", 0.122, 0.4197, 0.8621], ["O", 0.0021, 0.7603, 0.9042], ["Hf", 0.6714, 0.6503, 0.6876], ["O", 0.5574, 0.0991, 0.9084], ["O", 0.3322, 0.0119, 0.7077], ["O", 0.1211, 0.7611, 0.7137], ["O", 0.6147, 0.3721, 0.7776], ["O", 0.4486, 0.7582, 0.7985], ["Sc", 0.4164, 0.3542, 0.8682], ["O", 0.0327, 0.4933, 0.9598], ["O", 0.6573, 0.4914, 0.7197], ["O", 0.6965, 0.823, 0.6611], ["O", 0.9148, 0.0355, 0.8503], ["O", 0.8077, 0.8207, 0.7116], ["O", 0.4746, 0.99, 0.9603], ["Sc", 0.021, 0.8652, 0.8054], ["O", 0.9439, 0.5154, 0.768], ["O", 0.1713, 0.6422, 0.9113], ["O", 0.8321, 0.1457, 0.6574], ["O", 0.207, 0.2986, 0.862], ["O", 0.6136, 0.8842, 0.8569], ["O", 0.0708, 0.3398, 0.9074], ["O", 0.3164, 0.1382, 0.9602], ["O", 0.9866, 0.8187, 0.7578], ["O", 0.7889, 0.3898, 0.8199], ["Hf", 0.7901, 0.7916, 0.7567], ["Sc", 0.342, 0.5231, 0.6853], ["O", 0.1872, 0.3462, 0.6618], ["Sc", 0.8276, 0.2883, 0.6827], ["O", 0.3298, 0.5842, 0.8559], ["Sc", 0.5287, 0.6891, 0.9404], ["Hf", 0.3299, 0.1845, 0.8005], ["O", 0.6335, 0.44, 0.8561], ["Hf", 0.2053, 0.4877, 0.9339], ["O", 0.1323, 0.4764, 0.8163], ["Sc", 0.4748, 0.1833, 0.9365], ["O", 0.5062, 0.5304, 0.6604], ["O", 0.3379, 0.3579, 0.7088], ["O", 0.1583, 0.7932, 0.659], ["Hf", 0.751, 0.393, 0.7445], ["O", 0.9194, 0.4764, 0.7124], ["Hf", 0.657, 0.5008, 0.9306], ["O", 0.0679, 0.8863, 0.8515], ["O", 0.3325, 0.1537, 0.8645], ["O", 0.8337, 0.1599, 0.9588], ["Hf", 0.6522, 0.1837, 0.805], ["O", 0.1381, 0.0904, 0.8144], ["O", 0.6545, 0.8733, 0.7575], ["Hf", 0.994, 0.5449, 0.8121], ["Hf", 0.4392, 0.722, 0.7502], ["Hf", 0.7872, 0.3895, 0.867], ["O", 0.2571, 0.6074, 0.7154], ["Hf", 0.3441, 0.8806, 0.8014], ["O", 0.4691, 0.9902, 0.6607], ["Hf", 0.989, 0.1593, 0.9326], ["O", 0.9988, 0.5628, 0.859], ["O", 0.6599, 0.8629, 0.9615], ["O", 0.8644, 0.6516, 0.813], ["O", 0.5387, 0.5304, 0.9615], ["O", 0.7619, 0.234, 0.7653], ["Hf", 0.6541, 0.0523, 0.7399], ["Hf", 0.14, 0.7739, 0.8682], ["Hf", 0.9914, 0.6175, 0.9338], ["O", 0.3455, 0.1802, 0.6594], ["O", 0.9752, 0.4705, 0.6581], ["Sc", 0.4433, 0.0531, 0.8685], ["O", 0.3358, 0.8663, 0.8472], ["Sc", 0.9833, 0.6327, 0.6779], ["O", 0.6389, 0.6121, 0.7721], ["O", 0.6474, 0.183, 0.855], ["O", 0.3453, 0.2413, 0.7591], ["Sc", 0.6612, 0.854, 0.8138], ["O", 0.9073, 0.2965, 0.8627], ["O", 0.8492, 0.658, 0.9564], ["O", 0.2642, 0.7407, 0.7634], ["O", 0.3408, 0.6669, 0.9605], ["O", 0.4165, 0.3829, 0.818], ["O", 0.8242, 0.646, 0.661], ["O", 0.2407, 0.9749, 0.7795], ["O", 0.808, 0.0557, 0.9065], ["Sc", 0.4955, 0.1618, 0.6826], ["O", 0.1571, 0.7904, 0.9586], ["Sc", 0.6543, 0.0188, 0.9347], ["O", 0.445, 0.1007, 0.8176], ["Hf", 0.3298, 0.835, 0.9323], ["O", 0.6847, 0.6893, 0.9123], ["O", 0.7277, 0.0643, 0.8155], ["Hf", 0.1028, 0.6067, 0.7387], ["O", 0.8424, 0.8783, 0.7963], ["O", 0.1518, 0.3156, 0.9599], ["O", 0.3807, 0.5397, 0.9115], ["O", 0.0243, 0.0411, 0.6604], ["O", 0.3451, 0.6864, 0.6608], ["Hf", 0.661, 0.5243, 0.814], ["Hf", 0.2015, 0.1915, 0.6838], ["O", 0.6709, 0.2982, 0.6598], ["Sc", 0.8465, 0.993, 0.6836], ["O", 0.8146, 0.4734, 0.9097], ["Hf", 0.106, 0.0857, 0.8609], ["O", 0.5005, 0.3462, 0.9092], ["O", 0.5849, 0.6495, 0.832], ["O", 0.4942, 0.8214, 0.9134], ["O", 0.4845, 0.8816, 0.718], ["O", 0.5124, 0.6292, 0.7171], ["O", 0.5185, 0.0143, 0.7745], ["O", 0.1326, 0.7495, 0.8133], ["O", 0.6391, 0.3396, 0.959], ["O", 0.0402, 0.0436, 0.9044], ["Hf", 0.1725, 0.9561, 0.7374], ["O", 0.1039, 0.0684, 0.7183], ["Sc", 0.903, 0.8497, 0.9224], ["Sc", 0.5079, 0.7004, 0.8755], ["O", 0.3643, 0.5232, 0.7665], ["O", 0.8199, 0.1148, 0.7128], ["O", 0.6472, 0.2205, 0.7154]]}, "structure_after_r2scan": {"lattice_angstrom": [[9.567, 5.524, 0.0], [-9.567, 5.524, 0.0], [0.0, 0.0, 45.293]], "sites_fractional": [["Ga", 0.9979, 0.4946, 0.6185], ["Ga", 0.1638, 0.8286, 0.6193], ["Ga", 0.0018, 0.0038, 0.6193], ["Ga", 0.1659, 0.3357, 0.6194], ["Ga", 0.3342, 0.6704, 0.6198], ["Ga", 0.3349, 0.1688, 0.618], ["Ga", 0.4982, 0.5019, 0.6202], ["Ga", 0.6691, 0.8318, 0.6215], ["Ga", 0.498, 0.9982, 0.6203], ["Ga", 0.6685, 0.3308, 0.6198], ["Ga", 0.8282, 0.6629, 0.6197], ["Ga", 0.832, 0.1613, 0.6184], ["N", 0.1652, 0.6633, 0.6049], ["N", 0.3305, 0.9981, 0.6057], ["N", 0.1692, 0.1703, 0.6049], ["N", 0.3327, 0.5024, 0.6056], ["N", 0.5038, 0.835, 0.6064], ["N", 0.5032, 0.3368, 0.606], ["N", 0.6653, 0.6656, 0.6055], ["N", 0.8326, 0.9955, 0.6049], ["N", 0.6642, 0.1625, 0.6051], ["N", 0.832, 0.499, 0.6052], ["N", 0.9974, 0.8321, 0.6066], ["N", 0.9988, 0.3297, 0.6047], ["Ga", 0.1667, 0.666, 0.5621], ["Ga", 0.3331, 0.9995, 0.5623], ["Ga", 0.1668, 0.1674, 0.562], ["Ga", 0.3333, 0.5005, 0.5625], ["Ga", 0.5013, 0.8339, 0.5628], ["Ga", 0.5012, 0.3347, 0.5625], ["Ga", 0.6666, 0.6669, 0.5625], ["Ga", 0.8328, 0.9989, 0.5622], ["Ga", 0.6661, 0.1658, 0.5622], ["Ga", 0.8329, 0.4999, 0.5622], ["Ga", 0.9995, 0.8331, 0.5627], ["Ga", 0.0001, 0.3328, 0.5619], ["N", 0.0, 0.5, 0.548], ["N", 0.1667, 0.8333, 0.548], ["N", 0.0, 0.0, 0.548], ["N", 0.1667, 0.3333, 0.548], ["N", 0.3333, 0.6667, 0.548], ["N", 0.3333, 0.1667, 0.548], ["N", 0.5, 0.5, 0.548], ["N", 0.6667, 0.8333, 0.548], ["N", 0.5, 0.0, 0.548], ["N", 0.6667, 0.3333, 0.548], ["N", 0.8333, 0.6667, 0.548], ["N", 0.8333, 0.1667, 0.548], ["Ga", 0.0, 0.5, 0.5048], ["Ga", 0.1667, 0.8333, 0.5048], ["Ga", 0.0, 0.0, 0.5048], ["Ga", 0.1667, 0.3333, 0.5048], ["Ga", 0.3333, 0.6667, 0.5048], ["Ga", 0.3333, 0.1667, 0.5048], ["Ga", 0.5, 0.5, 0.5048], ["Ga", 0.6667, 0.8333, 0.5048], ["Ga", 0.5, 0.0, 0.5048], ["Ga", 0.6667, 0.3333, 0.5048], ["Ga", 0.8333, 0.6667, 0.5048], ["Ga", 0.8333, 0.1667, 0.5048], ["N", 0.1667, 0.6667, 0.4906], ["N", 0.3333, 1.0, 0.4906], ["N", 0.1667, 0.1667, 0.4906], ["N", 0.3333, 0.5, 0.4906], ["N", 0.5, 0.8333, 0.4906], ["N", 0.5, 0.3333, 0.4906], ["N", 0.6667, 0.6667, 0.4906], ["N", 0.8333, 1.0, 0.4906], ["N", 0.6667, 0.1667, 0.4906], ["N", 0.8333, 0.5, 0.4906], ["N", 0.0, 0.8333, 0.4906], ["N", 1.0, 0.3333, 0.4906], ["Ga", 0.1667, 0.6667, 0.4474], ["Ga", 0.3333, 1.0, 0.4474], ["Ga", 0.1667, 0.1667, 0.4474], ["Ga", 0.3333, 0.5, 0.4474], ["Ga", 0.5, 0.8333, 0.4474], ["Ga", 0.5, 0.3333, 0.4474], ["Ga", 0.6667, 0.6667, 0.4474], ["Ga", 0.8333, 1.0, 0.4474], ["Ga", 0.6667, 0.1667, 0.4474], ["Ga", 0.8333, 0.5, 0.4474], ["Ga", 0.0, 0.8333, 0.4474], ["Ga", 1.0, 0.3333, 0.4474], ["N", 0.0, 0.5, 0.4333], ["N", 0.1667, 0.8333, 0.4333], ["N", 0.0, 0.0, 0.4333], ["N", 0.1667, 0.3333, 0.4333], ["N", 0.3333, 0.6667, 0.4333], ["N", 0.3333, 0.1667, 0.4333], ["N", 0.5, 0.5, 0.4333], ["N", 0.6667, 0.8333, 0.4333], ["N", 0.5, 0.0, 0.4333], ["N", 0.6667, 0.3333, 0.4333], ["N", 0.8333, 0.6667, 0.4333], ["N", 0.8333, 0.1667, 0.4333], ["Ga", 0.0, 0.5, 0.3901], ["Ga", 0.1667, 0.8333, 0.3901], ["Ga", 0.0, 0.0, 0.3901], ["Ga", 0.1667, 0.3333, 0.3901], ["Ga", 0.3333, 0.6667, 0.3901], ["Ga", 0.3333, 0.1667, 0.3901], ["Ga", 0.5, 0.5, 0.3901], ["Ga", 0.6667, 0.8333, 0.3901], ["Ga", 0.5, 0.0, 0.3901], ["Ga", 0.6667, 0.3333, 0.3901], ["Ga", 0.8333, 0.6667, 0.3901], ["Ga", 0.8333, 0.1667, 0.3901], ["N", 0.1667, 0.6667, 0.376], ["N", 0.3333, 1.0, 0.376], ["N", 0.1667, 0.1667, 0.376], ["N", 0.3333, 0.5, 0.376], ["N", 0.5, 0.8333, 0.376], ["N", 0.5, 0.3333, 0.376], ["N", 0.6667, 0.6667, 0.376], ["N", 0.8333, 1.0, 0.376], ["N", 0.6667, 0.1667, 0.376], ["N", 0.8333, 0.5, 0.376], ["N", 0.0, 0.8333, 0.376], ["N", 1.0, 0.3333, 0.376], ["H", 0.3333, 1.0, 0.3534], ["H", 0.1667, 0.1667, 0.3534], ["H", 0.3333, 0.5, 0.3534], ["H", 0.5, 0.8333, 0.3534], ["H", 0.6667, 0.6667, 0.3534], ["H", 0.6667, 0.1667, 0.3534], ["H", 0.8333, 0.5, 0.3534], ["H", 0.0, 0.8333, 0.3534], ["H", 1.0, 0.3333, 0.3534], ["Ga", 0.0062, 0.4973, 0.9994], ["Ga", 0.1664, 0.8318, 0.9998], ["Ga", 0.9979, 0.0008, 0.9981], ["Ga", 0.167, 0.3314, 0.9997], ["Ga", 0.3351, 0.6679, 0.0003], ["Ga", 0.3291, 0.1644, 0.9995], ["Ga", 0.5033, 0.5037, 0.0009], ["Ga", 0.669, 0.8409, 0.0001], ["Ga", 0.4959, 0.9996, 0.0012], ["Ga", 0.6649, 0.3351, 0.0007], ["Ga", 0.838, 0.6681, 0.0005], ["Ga", 0.8346, 0.1681, 0.9992], ["N", 0.168, 0.6658, 0.0143], ["N", 0.3298, 0.9979, 0.0148], ["N", 0.1634, 0.165, 0.0138], ["N", 0.3335, 0.4999, 0.0136], ["N", 0.4992, 0.8341, 0.0147], ["N", 0.4975, 0.3343, 0.0146], ["N", 0.6728, 0.673, 0.0139], ["N", 0.8354, 0.0035, 0.0143], ["N", 0.6665, 0.1675, 0.0134], ["N", 0.8378, 0.4998, 0.0134], ["N", 0.0021, 0.8366, 0.0132], ["N", 0.0009, 0.3317, 0.0142], ["Ga", 0.1669, 0.6666, 0.0572], ["Ga", 0.3326, 0.9997, 0.0574], ["Ga", 0.1659, 0.1662, 0.0568], ["Ga", 0.333, 0.4998, 0.0571], ["Ga", 0.4998, 0.8333, 0.0575], ["Ga", 0.4991, 0.3331, 0.0573], ["Ga", 0.6678, 0.6681, 0.0572], ["Ga", 0.8341, 0.0007, 0.0571], ["Ga", 0.6671, 0.1667, 0.0569], ["Ga", 0.8344, 0.4999, 0.057], ["Ga", 0.0007, 0.8346, 0.0568], ["Ga", 0.0, 0.333, 0.0571], ["N", 0.0, 0.5, 0.0715], ["N", 0.1667, 0.8333, 0.0715], ["N", 0.0, 0.0, 0.0715], ["N", 0.1667, 0.3333, 0.0715], ["N", 0.3333, 0.6667, 0.0715], ["N", 0.3333, 0.1667, 0.0715], ["N", 0.5, 0.5, 0.0715], ["N", 0.6667, 0.8333, 0.0715], ["N", 0.5, 0.0, 0.0715], ["N", 0.6667, 0.3333, 0.0715], ["N", 0.8333, 0.6667, 0.0715], ["N", 0.8333, 0.1667, 0.0715], ["Ga", 0.0, 0.5, 0.1147], ["Ga", 0.1667, 0.8333, 0.1147], ["Ga", 0.0, 0.0, 0.1147], ["Ga", 0.1667, 0.3333, 0.1147], ["Ga", 0.3333, 0.6667, 0.1147], ["Ga", 0.3333, 0.1667, 0.1147], ["Ga", 0.5, 0.5, 0.1147], ["Ga", 0.6667, 0.8333, 0.1147], ["Ga", 0.5, 0.0, 0.1147], ["Ga", 0.6667, 0.3333, 0.1147], ["Ga", 0.8333, 0.6667, 0.1147], ["Ga", 0.8333, 0.1667, 0.1147], ["N", 0.1667, 0.6667, 0.1288], ["N", 0.3333, 1.0, 0.1288], ["N", 0.1667, 0.1667, 0.1288], ["N", 0.3333, 0.5, 0.1288], ["N", 0.5, 0.8333, 0.1288], ["N", 0.5, 0.3333, 0.1288], ["N", 0.6667, 0.6667, 0.1288], ["N", 0.8333, 1.0, 0.1288], ["N", 0.6667, 0.1667, 0.1288], ["N", 0.8333, 0.5, 0.1288], ["N", 0.0, 0.8333, 0.1288], ["N", 1.0, 0.3333, 0.1288], ["Ga", 0.1667, 0.6667, 0.172], ["Ga", 0.3333, 1.0, 0.172], ["Ga", 0.1667, 0.1667, 0.172], ["Ga", 0.3333, 0.5, 0.172], ["Ga", 0.5, 0.8333, 0.172], ["Ga", 0.5, 0.3333, 0.172], ["Ga", 0.6667, 0.6667, 0.172], ["Ga", 0.8333, 1.0, 0.172], ["Ga", 0.6667, 0.1667, 0.172], ["Ga", 0.8333, 0.5, 0.172], ["Ga", 0.0, 0.8333, 0.172], ["Ga", 1.0, 0.3333, 0.172], ["N", 0.0, 0.5, 0.1862], ["N", 0.1667, 0.8333, 0.1862], ["N", 0.0, 0.0, 0.1862], ["N", 0.1667, 0.3333, 0.1862], ["N", 0.3333, 0.6667, 0.1862], ["N", 0.3333, 0.1667, 0.1862], ["N", 0.5, 0.5, 0.1862], ["N", 0.6667, 0.8333, 0.1862], ["N", 0.5, 0.0, 0.1862], ["N", 0.6667, 0.3333, 0.1862], ["N", 0.8333, 0.6667, 0.1862], ["N", 0.8333, 0.1667, 0.1862], ["Ga", 0.0, 0.5, 0.2294], ["Ga", 0.1667, 0.8333, 0.2294], ["Ga", 0.0, 0.0, 0.2294], ["Ga", 0.1667, 0.3333, 0.2294], ["Ga", 0.3333, 0.6667, 0.2294], ["Ga", 0.3333, 0.1667, 0.2294], ["Ga", 0.5, 0.5, 0.2294], ["Ga", 0.6667, 0.8333, 0.2294], ["Ga", 0.5, 0.0, 0.2294], ["Ga", 0.6667, 0.3333, 0.2294], ["Ga", 0.8333, 0.6667, 0.2294], ["Ga", 0.8333, 0.1667, 0.2294], ["N", 0.1667, 0.6667, 0.2435], ["N", 0.3333, 1.0, 0.2435], ["N", 0.1667, 0.1667, 0.2435], ["N", 0.3333, 0.5, 0.2435], ["N", 0.5, 0.8333, 0.2435], ["N", 0.5, 0.3333, 0.2435], ["N", 0.6667, 0.6667, 0.2435], ["N", 0.8333, 1.0, 0.2435], ["N", 0.6667, 0.1667, 0.2435], ["N", 0.8333, 0.5, 0.2435], ["N", 0.0, 0.8333, 0.2435], ["N", 1.0, 0.3333, 0.2435], ["H", 0.3333, 1.0, 0.266], ["H", 0.1667, 0.1667, 0.266], ["H", 0.3333, 0.5, 0.266], ["H", 0.5, 0.8333, 0.266], ["H", 0.6667, 0.6667, 0.266], ["H", 0.6667, 0.1667, 0.266], ["H", 0.8333, 0.5, 0.266], ["H", 0.0, 0.8333, 0.266], ["H", 1.0, 0.3333, 0.266], ["Sc", 0.3341, 0.5301, 0.8123], ["Hf", 0.4449, 0.4315, 0.7476], ["Hf", 0.7828, 0.1016, 0.8619], ["O", 0.9745, 0.9994, 0.9572], ["O", 0.2851, 0.9265, 0.8989], ["Hf", 0.3157, 0.8307, 0.6881], ["Sc", 0.095, 0.3873, 0.8566], ["O", 0.0103, 0.7684, 0.9045], ["Hf", 0.659, 0.6474, 0.6888], ["O", 0.5645, 0.1198, 0.9084], ["O", 0.3181, 0.0155, 0.7064], ["O", 0.108, 0.7667, 0.7157], ["O", 0.6018, 0.3538, 0.7791], ["O", 0.4384, 0.7581, 0.7987], ["Sc", 0.4302, 0.3977, 0.8753], ["O", 0.0404, 0.4974, 0.9584], ["O", 0.6313, 0.4776, 0.7203], ["O", 0.6978, 0.8252, 0.662], ["O", 0.9768, 0.1561, 0.8509], ["O", 0.7981, 0.814, 0.7132], ["O", 0.4779, 0.0005, 0.96], ["Sc", 0.0157, 0.8731, 0.8067], ["O", 0.9272, 0.533, 0.7678], ["O", 0.1768, 0.6518, 0.9106], ["O", 0.8328, 0.1472, 0.6585], ["O", 0.2506, 0.339, 0.8512], ["O", 0.6365, 0.8865, 0.8574], ["O", 0.0981, 0.3413, 0.9039], ["O", 0.3174, 0.1453, 0.9602], ["O", 0.9889, 0.8519, 0.7597], ["O", 0.7843, 0.3929, 0.8209], ["Hf", 0.7851, 0.7994, 0.7584], ["Sc", 0.3316, 0.5284, 0.6857], ["O", 0.1821, 0.3503, 0.6608], ["Sc", 0.8212, 0.2878, 0.6833], ["O", 0.2811, 0.5882, 0.8521], ["Sc", 0.5421, 0.7049, 0.9356], ["Hf", 0.331, 0.1814, 0.7963], ["O", 0.6091, 0.4353, 0.8535], ["Hf", 0.214, 0.4977, 0.9308], ["O", 0.0944, 0.46, 0.8132], ["Sc", 0.4793, 0.1987, 0.9369], ["O", 0.4966, 0.5331, 0.6606], ["O", 0.3174, 0.361, 0.7099], ["O", 0.1483, 0.791, 0.6595], ["Hf", 0.7388, 0.3936, 0.7446], ["O", 0.9096, 0.4753, 0.713], ["Hf", 0.671, 0.5174, 0.9348], ["O", 0.0722, 0.9083, 0.8529], ["O", 0.3392, 0.1826, 0.872], ["O", 0.8394, 0.1691, 0.9581], ["Hf", 0.6463, 0.1895, 0.8059], ["O", 0.1464, 0.0981, 0.8141], ["O", 0.6472, 0.8759, 0.7582], ["Hf", 0.9792, 0.5527, 0.8121], ["Hf", 0.429, 0.7275, 0.7502], ["Hf", 0.7772, 0.4029, 0.8682], ["O", 0.2499, 0.6247, 0.7141], ["Hf", 0.3397, 0.8805, 0.8027], ["O", 0.4619, 0.9903, 0.6612], ["Hf", 0.9948, 0.1681, 0.9313], ["O", 0.9745, 0.5778, 0.8584], ["O", 0.6577, 0.872, 0.9604], ["O", 0.8477, 0.6572, 0.8117], ["O", 0.5353, 0.5454, 0.9611], ["O", 0.7568, 0.2382, 0.7656], ["Hf", 0.6494, 0.0573, 0.7408], ["Hf", 0.1352, 0.781, 0.8679], ["Hf", 0.9962, 0.6227, 0.9338], ["O", 0.3449, 0.1896, 0.6592], ["O", 0.969, 0.472, 0.6587], ["Sc", 0.4416, 0.0723, 0.8699], ["O", 0.354, 0.8699, 0.8498], ["Sc", 0.9737, 0.6327, 0.6792], ["O", 0.6326, 0.6113, 0.7698], ["O", 0.6449, 0.1856, 0.8545], ["O", 0.3231, 0.2065, 0.7525], ["Sc", 0.648, 0.8552, 0.814], ["O", 0.8923, 0.3145, 0.8715], ["O", 0.8601, 0.6583, 0.959], ["O", 0.2504, 0.7377, 0.7657], ["O", 0.3468, 0.6718, 0.9585], ["O", 0.41, 0.3924, 0.7982], ["O", 0.8125, 0.6405, 0.6618], ["O", 0.2399, 0.972, 0.78], ["O", 0.8109, 0.0623, 0.9056], ["Sc", 0.4891, 0.1628, 0.6828], ["O", 0.1574, 0.7955, 0.9592], ["Sc", 0.6595, 0.0337, 0.9342], ["O", 0.4357, 0.1058, 0.82], ["Hf", 0.3284, 0.846, 0.9331], ["O", 0.7104, 0.7046, 0.916], ["O", 0.7277, 0.0705, 0.8162], ["Hf", 0.0928, 0.6132, 0.7396], ["O", 0.8318, 0.8827, 0.7995], ["O", 0.1584, 0.3282, 0.9584], ["O", 0.3928, 0.5575, 0.9049], ["O", 0.0222, 0.0426, 0.6592], ["O", 0.3398, 0.691, 0.6605], ["Hf", 0.6416, 0.5246, 0.812], ["Hf", 0.1956, 0.1971, 0.6826], ["O", 0.6655, 0.2963, 0.6598], ["Sc", 0.8514, 0.9934, 0.6858], ["O", 0.8158, 0.4871, 0.9106], ["Hf", 0.1337, 0.1179, 0.86], ["O", 0.5149, 0.369, 0.9119], ["O", 0.5443, 0.6268, 0.8295], ["O", 0.4914, 0.8383, 0.9122], ["O", 0.4725, 0.8906, 0.7198], ["O", 0.4995, 0.6316, 0.717], ["O", 0.5141, 0.0172, 0.7769], ["O", 0.129, 0.7597, 0.8177], ["O", 0.6435, 0.3475, 0.9606], ["O", 0.0441, 0.0546, 0.9019], ["Hf", 0.1749, 0.986, 0.7378], ["O", 0.081, 0.0701, 0.7154], ["Sc", 0.9162, 0.8644, 0.9213], ["Sc", 0.4436, 0.7359, 0.8713], ["O", 0.3392, 0.5264, 0.764], ["O", 0.8118, 0.1112, 0.7139], ["O", 0.64, 0.2189, 0.7156]]}, "definitions": "The barrier for holes is the channel's valence edge less the insulator's, and that for electrons is the insulator's conduction edge less the channel's. By our own rule, the glass's valence edge passes over one filled level for every 20 anions, which in oxides usually puts it 0.2 to 0.7 eV under the highest, and with nitrogen can put it further. Its conduction edge passes over up to as many empty levels that are spread over fewer than ten atoms.", "notes_on_the_results": {"known_limit": "Against 12 measured cases on GaN and SiC, ten of this method's conduction edges were within about 0.8 eV, as often high as low. MgO's was about 3 eV too low, and that of an oxide of Al and Ti 1.5 eV too high. So a change in the barrier for electrons between insulators was no better than predicting none. "}, "run_times": ["r²SCAN and HSE06 on the channel's crystal (4 atoms): 11 s on 16 vCPUs (Intel Xeon).", "melt, quench and vibrations of the glass with PET-MAD, 6 runs (98 atoms): 1,134 to 1,281 s each on 4 vCPUs (Intel Xeon).", "r²SCAN relaxation of the glass in the DFT code, 6 runs (98 atoms): 154 to 332 s each on 16 vCPUs (AMD EPYC, Intel Xeon).", "levels of the glass in the DFT code, once with HSE06 and twice with dielectric-dependent PBE0, 6 runs (98 atoms): 350 to 711 s each on 16 vCPUs (AMD EPYC, Intel Xeon).", "melt and quench of the insulator on the channel with PET-MAD, 10 runs (289 atoms): 847 to 1,602 s each on 16 vCPUs (AMD EPYC, Intel Xeon).", "r²SCAN relaxation of the stack in the DFT code, 10 runs (379 atoms): 498 to 1,521 s each on 16 vCPUs (AMD EPYC)."]}